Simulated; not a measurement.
{"formula": "Rb5NbO4F2", "space_group": "Amm2", "property": "refractive index and optical absorption", "method": {"name": "r²SCAN by independent particles, moved to HSE06's gap, without excitons, local fields, phonons or spin–orbit coupling", "program": "dft", "known_error": "In our tests on 54 crystals with direct gaps over 1.2 eV, it missed the refractive index measured below the gap by 3% on average, while Abbe numbers were about a quarter too high, and absorption near the edge was often only half the measured."}, "notes": ["The onsets share the error of HSE06's gap. In our tests on 35 oxides of early transition metals to which it gave over 4 eV, HSE06's gap was always wider than the measured one, mostly an edge of absorption, by 1.0 eV on average.", "The remaining notes are on the crystal's structure and ground state.", "In a wide-gap oxide of Ti, V, Nb, Ta, Mo or W, the gap in r²SCAN is typically 0 to 15% below the measured edge of absorption, by our tests."], "values": {"refractive_index_at_long_wavelengths": 1.59, "electronic_permittivity": 2.54, "refractive_index_at_589_nm": 1.61, "birefringence_at_long_wavelengths": 0.001, "birefringence_at_589_nm": 0.001, "abbe_number": 47, "onset_of_direct_absorption_at_1_per_μm_eV": 5.83, "onset_above_band_gap_eV": 0.64, "onset_of_direct_absorption_at_10_per_μm_eV": 6.95, "direct_absorption_at_589_nm_per_μm": 0, "efficiency_of_an_ideal_solar_cell_0.5_μm_thick_by_direct_absorption_percent": 0.0}, "structure": {"cell": {"a": 8.071, "b": 10.308, "c": 6.561}, "sites": [["Rb", "2a", 0, 0, 0], ["Rb", "8f", 0.2604, 0.1835, 0.4862], ["Nb", "2b", 0.5, 0, -0.0072], ["O", "4c", 0.3129, 0, 0.1578], ["O", "4e", 0.5, 0.1456, 0.8258], ["F", "4d", 0, 0.2148, 0.7504]], "relaxed_in": "r²SCAN", "starting_structure": "a calculated one from the Alexandria database"}, "ground_state": {"method": "r²SCAN", "program": "dft", "energy_above_hull_meV_per_atom": 18, "magnetic_order": "none"}, "notes_on_the_results": {"notes": ["Every transition is moved up by 0.95 eV, which makes the least direct gap 5.19 eV, as in HSE06. That is also its band gap.", "The transition across r²SCAN's least direct gap, at Γ, is forbidden or nearly so: its Kane energy 2|p|²/m is under 0.01 eV. The first transition at that point whose mean Kane energy is 1 eV or more lies 1.98 eV higher.", "Direct absorption that is under 1 per μm, but can still matter in a thick piece, begins at the least direct gap of 5.19 eV.", "The polarisations' onsets lie close together: their spread, from where one reaches 1 per μm to where all do, is 0.05 eV.", "Up to 12 eV, the mean ε₂, smoothed by 0.1 eV, has peaks of 3.8 at 7.3 eV and 3.0 at 9.3 eV."]}, "run_times": {"this_property": ["HSE06 single point with band energies (12 atoms, 3×3×3 k-mesh, bands at 5 k-points): 13 s on 16 vCPUs (Intel Xeon).", "r²SCAN single point with independent-particle optics (12 atoms, 60 k-points, 30-point k-mesh for the optics, 105 bands, k·p interpolation between the k-points): 32 s on 4 vCPUs (AMD EPYC).", "r²SCAN single point with independent-particle optics (12 atoms, 60 k-points, 1 k-point for the optics, 32 empty bands): 17 s on 4 vCPUs (AMD EPYC).", "Together these used 6.7 vCPU-minutes."]}}